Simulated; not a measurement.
{"material": "amorphous Zn₄₆Si₃₀Ga₂₄ oxide", "nominal_atomic_percent": {"Ga": 9.92, "O": 58.68, "Si": 12.4, "Zn": 19.01}, "how_its_cells_were_made": "The learned potential PET-MAD-S 1.6 cooled 6 melts of about 100 atoms (starting temperature 3300 to 4100 K) at 72 to 90 K/ps, with its pressure corrected to DFT's, to 45% of their starting temperature, and then to 300 K in a few ps. VASP, in r²SCAN+rVV10 without spin, then relaxed each glass's atoms and volume at 0 K. Springs kept the hot anions from pairing. So fast a quench leaves more disorder than a real glass has, and the composition may really crystallise or unmix.", "cell": "Number 5 of 6. One cell's values scatter about the glass's.", "atoms_in_the_cell": {"Ga": 10, "O": 58, "Si": 12, "Zn": 19}, "structure": {"method": "A learned potential's quench, last relaxed in r²SCAN+rVV10 by our DFT code.", "cubic_cell_side_angstrom": 10.888, "positions_angstrom": {"Ga": [[6.45, 5.92, 5.85], [8.47, 10.38, 0.57], [2.98, 9.64, 1.11], [7.01, 3.17, 5.86], [3.75, 4.24, 5.29], [7.97, 8.21, 6.69], [4.89, 2.26, 7.58], [10.28, 5.17, 2.03], [0.08, 8.43, 0.36], [8.55, 2.08, 1.49]], "O": [[2.61, 4.66, 6.68], [1.12, 7.22, 4.95], [4.92, 6.6, 6.51], [3.12, 5.71, 4.38], [7.65, 7.52, 8.4], [8.1, 3.01, 2.96], [6.05, 9.37, 3.45], [6.39, 4.67, 1.79], [8.66, 5.6, 2.83], [5.2, 3.61, 6.23], [2.76, 8.29, 7.39], [1.07, 10.01, 0.73], [5.47, 5.65, 10.33], [7.78, 2.71, 10.76], [4.46, 6.46, 1.79], [3.45, 2.89, 4.15], [6.83, 2.15, 7.56], [7.72, 10.63, 9.85], [10.8, 2.06, 4.22], [7.5, 7.29, 5.12], [6.88, 7.19, 1.34], [0.05, 4.69, 6.7], [9.21, 8.76, 0.79], [1.25, 1.24, 2.15], [3.9, 3.06, 8.91], [7.34, 5.0, 7.21], [10.67, 10.49, 8.72], [4.1, 9.34, 5.37], [1.22, 2.46, 7.63], [5.22, 0.79, 8.89], [2.82, 10.7, 8.67], [6.68, 9.52, 6.94], [10.81, 10.34, 3.69], [6.67, 4.67, 4.43], [9.3, 0.58, 6.77], [2.18, 0.62, 4.5], [0.46, 7.85, 9.59], [9.67, 8.85, 6.56], [1.52, 4.71, 8.99], [8.85, 3.4, 5.68], [8.39, 5.33, 10.15], [9.85, 3.73, 0.87], [9.86, 0.82, 0.82], [0.85, 10.19, 6.38], [4.65, 0.53, 3.82], [9.61, 3.26, 9.01], [10.58, 6.52, 0.81], [1.08, 1.58, 10.38], [7.2, 1.37, 5.01], [3.37, 9.32, 2.82], [4.01, 10.74, 0.15], [2.53, 5.43, 0.32], [4.94, 9.06, 9.08], [3.89, 1.21, 6.32], [1.9, 6.92, 2.4], [2.81, 8.02, 0.29], [7.56, 0.52, 1.8], [0.55, 5.01, 3.49]], "Si": [[1.33, 4.08, 7.52], [7.47, 4.5, 3.01], [5.8, 5.98, 1.01], [1.68, 6.21, 3.83], [4.27, 10.48, 9.46], [4.51, 9.73, 3.87], [8.94, 3.83, 10.37], [0.79, 0.81, 3.67], [10.31, 10.25, 7.15], [0.62, 0.74, 0.75], [3.58, 1.41, 4.72], [2.97, 6.7, 1.2]], "Zn": [[0.92, 6.06, 10.08], [1.56, 9.07, 8.66], [2.47, 1.78, 9.06], [7.25, 0.39, 6.74], [9.18, 1.53, 5.07], [10.66, 1.6, 8.75], [8.58, 6.91, 0.41], [3.58, 4.64, 9.83], [0.39, 8.95, 4.9], [2.79, 10.25, 6.56], [7.02, 7.73, 3.27], [2.81, 6.72, 6.36], [6.87, 9.17, 9.02], [6.97, 1.49, 9.47], [6.66, 0.46, 3.44], [9.16, 4.33, 7.39], [10.63, 3.91, 4.93], [4.82, 8.48, 7.1], [6.81, 5.85, 8.9]]}}, "density": {"method": "The volume that VASP's r²SCAN+rVV10 gave after the learned potential's quench.", "known_error": "It was 4% from the measured density (root mean square) in 45 oxide glasses and dense films.", "g_per_cm3": 4.12}, "thermal_conductivity": {"method": "Calculated by the harmonic theory of Allen and Feldman, in r²SCAN+rVV10 without spin, by our plane-wave PAW DFT code. That relaxed the cell's atoms again at its volume, to 0.003 eV/Å, and found its force constants by perturbation theory, at 500 eV and Γ. They were interpolated to 4×4×4 wavevectors, with the long-ranged forces of the Born charges. A mode's diffusivity sums its couplings to the others by the heat flux, and we gave that sum's delta function a Gaussian's standard deviation of 1.1 meV, which is four spacings of the lower half of the modes. The modes have Bose–Einstein statistics, and the structure is frozen at every temperature. Anharmonicity, the long free paths of sound waves, any electrons' heat and a film's interfaces are left out.", "known_error": "It usually reads low, and it failed its check on films. For about 55 bulk oxide glasses at room temperature, it gave a median 0.8 of the measured value, and 0.65 to 1.1 for eight in ten. About a quarter of those were measured as diffusivities, which we multiplied by our own heat capacities. For 19 oxide and nitride films the median was 0.8 too, but that range was 0.5 to 1.6, and it predicted the changes between one laboratory's films no better than assuming none. In–Zn and In–Ga–Zn oxides read 0.45 to 0.75, and no oxide of Hf or Zr could be checked. Other temperatures are nearly unchecked, and the cold values can be much lower still, as Si₃N₄'s was at 100 K.", "at_300_k_w_per_m_k": 0.683, "along_x_y_and_z_at_300_k_w_per_m_k": [0.69, 0.693, 0.667], "by_temperature_w_per_m_k": {"100 K": 0.405, "150 K": 0.523, "200 K": 0.598, "250 K": 0.648, "300 K": 0.683, "400 K": 0.729, "500 K": 0.756, "600 K": 0.773}}, "dielectric_response": {"method": "Perturbation theory in r²SCAN+rVV10 by our DFT code, on a shifted 2×2×2 mesh, with the ions' part from the harmonic modes at Γ. One soft mode can dominate that part in a cell.", "known_error": "These weren't themselves checked against measurements. In 356 oxide cells both constants were a median 2% above those of a method in VASP, whose static constant erred by about 25% against measured oxides. That one was 1.6 to 1.8 times too high for five of nine films with much La or Zr, and only 0.4 to 0.6 of the four highest measured constants, those of Nb₂O₅, SrTa₂O₆, LaLuO₃ and a bismuth borate.", "electronic_dielectric_constant": 3.04, "static_dielectric_constant": 8.81, "mean_born_charges_e": {"Ga": 2.83, "O": -1.82, "Si": 3.15, "Zn": 2.06}}, "run_times": ["r²SCAN+rVV10 relaxation, perturbation theory with a field and Allen–Feldman sums in our DFT code (99 atoms): 549 s on 16 vCPUs (AMD EPYC)."]}